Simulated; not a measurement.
{"formula": "Cd3(BO3)(PO4)", "space_group": "Pna2_1", "property": "electric field gradients and quadrupole couplings", "method": {"name": "r²SCAN", "program": "dft", "known_error": "In our tests on 74 crystals, 83 quadrupole couplings of various elements lay typically 10% from the measured ones, and within 25% four times in five, though small ones can be far off."}, "notes": ["The gradients are for atoms at rest. Vzz is the tensor's principal value of largest size. A coupling is the size of eQVzz/h, for the isotope's tabulated quadrupole moment Q (Stone, IAEA, INDC(NDS)-0833, 2021). A site's number counts its element's sites in the structure's order.", "The remaining notes are on the crystal's structure and ground state.", "The gap in r²SCAN is typically 20 to 30% too narrow, by our tests."], "caution": "Some of these results are doubtful; see the notes after them.", "values": {"sites": {"Cd1": {"Vzz_1e21_V_per_m2": -7.95, "asymmetry": 0.96}, "Cd2": {"Vzz_1e21_V_per_m2": -9.13, "asymmetry": 0.39}, "Cd3": {"Vzz_1e21_V_per_m2": 4.85, "asymmetry": 0.69}, "B": {"Vzz_1e21_V_per_m2": 2.71, "asymmetry": 0.03, "Vzz_axis": "at 89° to its shortest bond (to O)", "isotope": "11B", "quadrupole_coupling_size_MHz": 2.66, "highest_NQR_line_MHz": 1.33}, "P": {"Vzz_1e21_V_per_m2": 0.51, "asymmetry": 0.44}, "O1": {"Vzz_1e21_V_per_m2": 8.26, "asymmetry": 0.74, "isotope": "17O", "quadrupole_coupling_size_MHz": 5.11, "highest_NQR_line_MHz": 1.41}, "O2": {"Vzz_1e21_V_per_m2": -8.03, "asymmetry": 0.92, "isotope": "17O", "quadrupole_coupling_size_MHz": 4.97, "highest_NQR_line_MHz": 1.33}, "O3": {"Vzz_1e21_V_per_m2": 8.79, "asymmetry": 0.55, "isotope": "17O", "quadrupole_coupling_size_MHz": 5.44, "highest_NQR_line_MHz": 1.55}, "O4": {"Vzz_1e21_V_per_m2": 7.7, "asymmetry": 0.45, "isotope": "17O", "quadrupole_coupling_size_MHz": 4.77, "highest_NQR_line_MHz": 1.38}, "O5": {"Vzz_1e21_V_per_m2": 4.86, "asymmetry": 0.95, "isotope": "17O", "quadrupole_coupling_size_MHz": 3.01, "highest_NQR_line_MHz": 0.802}, "O6": {"Vzz_1e21_V_per_m2": 4.49, "asymmetry": 0.7, "isotope": "17O", "quadrupole_coupling_size_MHz": 2.78, "highest_NQR_line_MHz": 0.772}, "O7": {"Vzz_1e21_V_per_m2": 4.41, "asymmetry": 0.99, "isotope": "17O", "quadrupole_coupling_size_MHz": 2.73, "highest_NQR_line_MHz": 0.724}}}, "structure": {"cell": {"a": 13.264, "b": 8.858, "c": 5.094}, "sites": [["Cd", "4a", 0.0979, 0.0896, 0], ["Cd", "4a", 0.138, 0.5961, 0.483], ["Cd", "4a", 0.2464, 0.2607, 0.4868], ["B", "4a", 0.2281, 0.9299, 0.4843], ["P", "4a", 0.004, 0.7301, 0.0086], ["O", "4a", 0.0041, 0.1121, 0.3824], ["O", "4a", 0.0102, 0.7455, 0.3118], ["O", "4a", 0.0901, 0.3609, 0.4279], ["O", "4a", 0.099, 0.6456, 0.9172], ["O", "4a", 0.2188, 0.0388, 0.677], ["O", "4a", 0.2201, 0.9672, 0.2215], ["O", "4a", 0.2489, 0.7818, 0.5486]], "relaxed_in": "r²SCAN", "starting_structure": "a calculated one from the Materials Project"}, "ground_state": {"method": "r²SCAN", "program": "dft", "energy_above_hull_meV_per_atom": 0, "magnetic_order": "none"}, "notes_on_the_results": {"notes": ["Among the atoms of B, Vzz lies along 4 different directions.", "By Löwdin's projections, B's p orbital along the axis of Vzz holds 0.54 electrons, and the two across it 0.64 each on average. These counts move charge from anions to cations, so they compare only between sites with like neighbours, and to about 0.03 electron. In our tests an imbalance of under 0.2 electron followed the gradient poorly.", "Where the asymmetry is near 1, Vzz's sign and axis say little."]}, "run_times": {"this_property": ["r²SCAN single point with electric field gradients (48 atoms, 60 k-points): 27 s on 16 vCPUs (AMD EPYC).", "r²SCAN single point (48 atoms, 60 k-points): 53 s on 16 vCPUs (AMD EPYC).", "Together these used 21 vCPU-minutes."]}}